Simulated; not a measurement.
{"formula": "Zn(N3)2", "space_group": "C2", "property": "surface energy and band edges", "of": {"face": "(2 0 -1)", "terminations": ["3 N, with N at 0.96 Å beneath it as cut", "N, with N at 0.57 Å and Zn at 0.86 Å beneath it as cut"]}, "method": {"name": "r²SCAN on a slab", "program": "dft"}, "notes": ["The cut breaks 2.6 Zn–N (2.00 Å) bonds per nm², for the two new faces together.", "The slab's two sides differ, so its energy and stress are their means, and any pair of numbers is in the order of the terminations.", "The slab is bare and stoichiometric. A learned potential (PET-OMat) chose its cut.", "The remaining notes are on the crystal's structure and ground state.", "r²SCAN makes azides too stable beside N₂. So an azide can seem stable though the real one would release energy by giving off N₂.", "The gap in r²SCAN is typically 20 to 30% too narrow, by our tests."], "caution": "Some of these results are doubtful; see the notes after them.", "values": {"mean_surface_energy_J_per_m2": null, "ionisation_energy_eV": null, "electron_affinity_eV": null}, "structure": {"cell": {"a": 10.97, "b": 5.635, "c": 7.185, "beta": 117.37}, "sites": [["Zn", "4c", 0.1412, 0, 0.931], ["N", "2a", 0, 0.4399, 0], ["N", "2a", 0, 0.641, 0], ["N", "2a", 0, 0.8579, 0], ["N", "2b", 0, 0.1806, 0.5], ["N", "4c", 0.0848, 0.1899, 0.6738], ["N", "4c", 0.1555, 0.6727, 0.4965], ["N", "4c", 0.1875, 0.6871, 0.6706], ["N", "4c", 0.2191, 0.7072, 0.856]], "relaxed_in": "r²SCAN", "starting_structure": "a calculated one from the Materials Cloud three-dimensional crystals database, as copied in the data set Massive Atomic Diversity", "slab": {"atoms": 42, "thickness_A": 15.6, "surface_cell": {"a": 5.63, "b": 7.31, "gamma": 67.3}}}, "ground_state": {"method": "r²SCAN", "program": "dft", "energy_above_hull_meV_per_atom": 415, "magnetic_order": "none"}, "notes_on_the_results": {"notes": ["As cut, the slab has an electric field inside, from a polar cut or from charge that passes between its sides, and it wasn't relaxed. Another termination of this face needn't have one. Such a field tilts a slab's levels, and makes its energy depend on its thickness. So its figures are unreliable, and none is given as a value."], "on_the_method": {"known_error": "None applies, since it gives no value."}}, "run_times": {"this_property": ["The learned potential PET-OMat, first guess at the structure, which DFT may not use (14 atoms): 9 s on 4 vCPUs (AMD EPYC).", "The learned potential PET-OMat, screening and relaxations of candidate slabs, 4 runs (at most 128 atoms): from 3.4 min (1 face) to 19 min (12 faces) on 16 vCPUs (AMD EPYC), summing to 34 min.", "r²SCAN single point, 15 runs: from 10 s (56 atoms, 8 k-points, cell with vacuum) to 2.8 min (70 atoms, 72 k-points, cell with vacuum) on 16 vCPUs (AMD EPYC), summing to 12 min.", "r²SCAN single point, 11 runs: from 11 s (28 atoms, 30 k-points) to 2.2 min (14 atoms, 1,008 k-points) on 4 vCPUs, summing to 6.6 min.", "r²SCAN relaxation in a fixed cell, 2 runs (cell with vacuum): 85 s (42 atoms, 9 k-points, 15 steps) and 94 s (56 atoms, 6 k-points, 11 steps) on 4 vCPUs.", "r²SCAN relaxation in a fixed cell, 4 runs (cell with vacuum): from 39 s (70 atoms, 9 k-points, 9 steps) to 50 s (84 atoms, 6 k-points, 7 steps) on 16 vCPUs (AMD EPYC), summing to 3.1 min.", "r²SCAN single point with band energies, 3 runs (cell with vacuum): from 50 s (84 atoms, 6 k-points, bands at 17 k-points) to 83 s (84 atoms, 8 k-points, bands at 18 k-points) on 16 vCPUs (AMD EPYC), summing to 3.1 min.", "r²SCAN single point with band energies, 2 runs (14 atoms, bands at 1 k-point): 7 s (30 k-points) and 7 s (36 k-points) on 4 vCPUs (AMD EPYC).", "HSE06 single point with band energies (14 atoms, 30 k-points, bands at 2 k-points): 15 s on 16 vCPUs (AMD EPYC).", "HSE06 single point, 3 runs (cell with vacuum): from 56 s (42 atoms, 6 k-points) to 58 s (56 atoms, 3 k-points) on 16 vCPUs (AMD EPYC), summing to 2.9 min.", "Together these used 15 vCPU-hours.", "These runs were for 8 cuts of its faces together."]}}